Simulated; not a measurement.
{"formula": "GaAs", "space_group": "F-43m", "property": "a dopant's or impurity's charge states, levels and formation energy", "of": {"defect": "Ag on Ga's site"}, "series": ["Guests on Ga's site in GaAs (F-43m)", "Ag on Ga's site in different crystals"], "results": {"r²SCAN": {"method": {"name": "r²SCAN supercell at one k-point, searched from several starting structures in PBEsol, corrected for its size, and set against HSE06's band edges, with the energies of the states that are stable or nearly so from a larger supercell of 128 atoms at four k-points", "program": "VASP 6.6.1 for the supercells and the alignment of the band edges, and our DFT code for the host's permittivities, gap in HSE06 and competing phases, with our own scripts for the search, the relaxations and the size correction", "known_error": "As it's run here, against 33 measured levels of 4d and 5d metals on a site (21 in Si or Ge), this method was 0.18 eV off on average, or 14% of the gap (35% at worst), and mostly too high, where guessing mid-gap is 26% off. Any that it didn't find in the gap (5) count as at its edge. That passed our mark. The tests of the method as it's run here weren't blind: the calculation, and our rules for which values count, were refined after results on those cases had been seen, though nothing was fitted to them. Formation energies were checked only for 8 interstitial 3d metals in Si, and were 0.43 eV (16%) from measured ones on average, and mostly too low.", "formation_energies": "They are VASP's, all raised by 0.01 eV, which is our DFT code's difference from it on single points at a charge of −2, each with its own elements. That is because VASP's PAW files here are lighter."}, "values": {"host_band_gap_in_HSE06_eV": 1.36, "stable_charges": [0, -1, -2], "transition_levels": [{"charges": "0/-1", "above_valence_band_eV": 0.36, "below_conduction_band_eV": 0.99}, {"charges": "-1/-2", "above_valence_band_eV": 0.63, "below_conduction_band_eV": 0.73}], "formation_energy_with_fermi_level_at_valence_band_top_eV": {"0": 1.81, "-1": 2.17, "-2": 2.8}, "formation_energy_with_fermi_level_in_mid_gap_eV": 1.44, "growth_for_these_energies": {"favours_the_defect": "most", "chemical_potentials_from_elements_at_0_K_eV": {"Ag": 0.0, "Ga": -0.9}, "in_equilibrium_with": ["elemental Ag", "elemental As"]}, "unpaired_electrons": {"0": null, "-1": 1, "-2": 0}}, "bader_charges": {"method": "Bader's partition of r²SCAN's density in our DFT code, on VASP's structures and spins, in units of e. They are usually much smaller than formal charges.", "by_the_cell's_charge": {"0": {"guest": 0.1, "atom_that_it_replaces": 0.77, "nearest_neighbours": [{"element": "As", "count": 4, "mean_charge": -0.63, "in_the_perfect_crystal": -0.77}]}, "−1": {"guest": 0.06, "atom_that_it_replaces": 0.77, "nearest_neighbours": [{"element": "As", "count": 4, "mean_charge": -0.67, "in_the_perfect_crystal": -0.77}]}, "−2": {"guest": 0.03, "atom_that_it_replaces": 0.77, "nearest_neighbours": [{"element": "As", "count": 4, "mean_charge": -0.71, "in_the_perfect_crystal": -0.77}]}}}, "second_code": {"method": "Our DFT code repeated the stable states in r²SCAN as single points on VASP's structures and spins, with its own PAW files and its own energies of the elements. It then searched each for a lower electronic state, with the spin free and the atoms held. The structures, the band edges, any change in a larger supercell and any hydrogen-like estimate are taken from the first calculation, so those aren't checked.", "levels_above_valence_band": {"(0/−1)": {"VASP_eV": 0.36, "dft_eV": 0.36, "difference_as_percent_of_the_gap": 0.0}, "(−1/−2)": {"VASP_eV": 0.63, "dft_eV": 0.63, "difference_as_percent_of_the_gap": 0.0}}, "formation_energy_from_the_elements_in_mid_gap": {"VASP_eV": 2.33, "dft_eV": 2.35, "difference_as_percent": 0.6}, "search_by_charge": {"0": "It found a state 0.07 eV below its first run, with opposed moments and no net spin.", "−1": "It found no state more than 0.05 eV lower.", "−2": "It found no state more than 0.05 eV lower."}}}, "HSE06": {"method": {"name": "HSE06 supercell at one k-point, with the atoms relaxed from where r²SCAN left them after a search in PBEsol, and corrected for its size, with r²SCAN's changes of energy in a larger supercell of 128 atoms at four k-points", "program": "Our DFT code, after the semilocal runs in VASP 6.6.1, with our own scripts for the search, the relaxations and the size correction", "known_error": "As it's run here, against 33 measured levels of 4d and 5d metals on a site (21 in Si or Ge), this method was 0.12 eV off on average, or 10% of the gap (32% at worst), and mostly too high, where guessing mid-gap is 26% off. Any that it didn't find in the gap (6) count as at its edge. That passed our mark. The tests of the method as it's run here weren't blind: the calculation, and our rules for which values count, were refined after results on those cases had been seen, though nothing was fitted to them."}, "values": {"host_band_gap_eV": 1.36, "stable_charges": [0, -1, -2], "further_charges_may_be_stable": true, "transition_levels": [{"charges": "0/-1", "above_valence_band_eV": 0.31, "below_conduction_band_eV": 1.04, "doubt": "Its hole may be widely spread, which in so small a cell makes it too deep"}, {"charges": "-1/-2", "above_valence_band_eV": 0.72, "below_conduction_band_eV": 0.63, "doubt": "Its hole may be widely spread, which in so small a cell makes it too deep"}]}}, "DD-RSH-CAM": {"method": {"name": "DD-RSH-CAM supercell at one k-point, with the atoms relaxed from where r²SCAN left them after a search in PBEsol, and corrected for its size, with r²SCAN's changes of energy in a larger supercell of 128 atoms at four k-points", "program": "Our DFT code, after the semilocal runs in VASP 6.6.1, with our own scripts for the search, the relaxations and the size correction", "known_error": "As it's run here, against 31 measured levels of 4d and 5d metals on a site (21 in Si or Ge), this method was 0.17 eV off on average, or 13% of the gap (32% at worst), and mostly too high, where guessing mid-gap is 25% off. Any that it didn't find in the gap (6) count as at its edge. That passed our mark. It gave no value for 2 more. The tests of the method as it's run here weren't blind: the calculation, and our rules for which values count, were refined after results on those cases had been seen, though nothing was fitted to them."}, "values": {"host_band_gap_eV": 1.57, "stable_charges": [0, -1, -2], "further_charges_may_be_stable": true, "transition_levels": [{"charges": "0/-1", "above_valence_band_eV": 0.37, "below_conduction_band_eV": 1.2, "doubt": "Its hole may be widely spread, which in so small a cell makes it too deep"}, {"charges": "-1/-2", "above_valence_band_eV": 0.77, "below_conduction_band_eV": 0.8, "doubt": "Its hole may be widely spread, which in so small a cell makes it too deep"}]}}}, "agreement": "The functionals r²SCAN, HSE06 and DD-RSH-CAM agree that this defect can turn negative (an acceptor level), and that it is stable at a charge of 0, −1 and −2. A level counts here however deep it is, and needn't dope the crystal. Further charges may be stable in HSE06 and DD-RSH-CAM. Of the levels that can be compared, (−1/−2) differs most: r²SCAN, HSE06 and DD-RSH-CAM put it 46%, 53% and 49% of the way up their gaps, and differ by 7% of the gap. These results aren't independent: the hybrids start from r²SCAN's structures and spins, or from each other's, and try no other charge, and r²SCAN takes HSE06's band edges.", "formation_energy_from_the_elements_in_mid_gap": {"about": "The guest comes from its element at 0 K, and any atom that it replaces returns to its own, so no compound limits their chemical potentials. The Fermi level is in the middle of HSE06's gap, and each method has its own lowest charge there. The elements have r²SCAN's structures and magnetic orders in each method, but for weak moments and moves worth under 0.05 eV, and any change that r²SCAN found in a larger supercell is added in each. Unless it's noted otherwise, the r²SCAN and rev-vdW-DF2 values are VASP's, shifted by our DFT code's difference from it on single points in r²SCAN. The HSE06 value comes from the same code and supercells as its levels, with no dispersion forces. The rev-vdW-DF2 value comes from single points in VASP on r²SCAN's structures and spins, at each charge within 0.5 eV of the lowest in r²SCAN. HSE06's and rev-vdW-DF2's formation energies haven't been checked against measurements. The charge in mid-gap is −2 in r²SCAN, −1 in HSE06, −2 in rev-vdW-DF2.", "r²SCAN": {"program": "VASP, shifted towards our DFT code", "charge": -2, "energy_eV": 2.35}, "HSE06": {"program": "our DFT code", "charge": -1, "energy_eV": 2.4, "by_charge_with_fermi_level_at_valence_band_top_eV": {"0": 2.76, "−1": 3.07, "−2": 3.8}}, "rev-vdW-DF2": {"program": "VASP, shifted towards our DFT code", "charge": -2, "energy_eV": 2.18}, "agreement": {"on_the_sign": "they agree", "spread_eV": 0.22, "spread_as_percent_of_the_mean_size": 10}}, "explaining_quantities": {"about": "These are for the first supercell, and the charges that came out stable, except those whose energy is only an estimate. Each functional relaxes from the last one's structure, and stops once it's predicted to gain under 8 meV more (16 in r²SCAN, after its first step), so distances may be a few hundredths of an Å off its own minimum, or still the last one's. One k-point can split bonds that should be equal, by as much as 6% for a soft centre in a narrow gap, and so a splitting of that size doesn't show a real distortion. A guest's move off its site may be false too. Orbitals are Kohn–Sham ones at the supercell's one k-point, which misses the band edges, and count from that functional's own valence-band top with no correction for the cell's charge, so they aren't transition levels. The nearest atoms needn't all be bonded.", "host_band_edges_on_r²SCAN's_structure_with_the_mean_potentials_aligned": {"r²SCAN": {"valence_band_top_eV": 0.0, "conduction_band_bottom_eV": 0.93}, "HSE06": {"valence_band_top_eV": -0.17, "conduction_band_bottom_eV": 1.19}}, "host_static_permittivity_in_r²SCAN_principal_values": [13.6, 13.6, 13.6], "r²SCAN": {"moments_and_shares": "within VASP's atomic spheres", "nearest_atoms_of_the_replaced_atom_Å": {"As": [2.45, 2.45, 2.45, 2.45]}, "by_charge": {"0": {"is_settled": false, "nearest_atoms_Å": {"As": [2.51, 2.52, 2.55, 2.55]}, "guest_off_its_site_Å": 0.02, "largest_move_of_a_host_atom_Å": 0.1, "the_cell's_moment_μB": 2, "moment_on_the_guest_μB": 0.2, "highest_filled_orbital": {"eV": 0.1, "percent_on_the_guest": 9}, "lowest_empty_orbital": {"eV": 0.12, "percent_on_the_guest": 20}}, "-1": {"nearest_atoms_Å": {"As": [2.49, 2.49, 2.53, 2.53]}, "guest_off_its_site_Å": 0.01, "largest_move_of_a_host_atom_Å": 0.09, "the_cell's_moment_μB": 1, "moment_on_the_guest_μB": 0.11, "highest_filled_orbital": {"eV": 0.22, "percent_on_the_guest": 14}, "lowest_empty_orbital": {"eV": 0.51, "percent_on_the_guest": 18}}, "-2": {"nearest_atoms_Å": {"As": [2.48, 2.48, 2.5, 2.51]}, "guest_off_its_site_Å": 0.02, "largest_move_of_a_host_atom_Å": 0.06, "the_cell's_moment_μB": 0, "highest_filled_orbital": {"eV": 0.47, "percent_on_the_guest": 20}, "lowest_empty_orbital": {"eV": 1.91, "percent_on_the_guest": 0}}}}, "HSE06": {"moments_and_shares": "Hirshfeld's and Voronoi's, in our DFT code", "nearest_atoms_of_the_replaced_atom_Å": {"As": [2.45, 2.45, 2.45, 2.45]}, "by_charge": {"+1": {"is_settled": false, "nearest_atoms_Å": {"As": [2.5, 2.52, 2.57, 2.57]}, "guest_off_its_site_Å": 0.01, "largest_move_of_a_host_atom_Å": 0.12, "the_cell's_moment_μB": 1, "moment_on_the_guest_μB": 0.19, "highest_filled_orbital": {"eV": -0.31, "percent_on_the_guest": 12}, "lowest_empty_orbital": {"eV": 0.31, "percent_on_the_guest": 7}}, "0": {"nearest_atoms_Å": {"As": [2.5, 2.52, 2.56, 2.57]}, "guest_off_its_site_Å": 0.02, "largest_move_of_a_host_atom_Å": 0.1, "the_cell's_moment_μB": 2, "moment_on_the_guest_μB": 0.28, "highest_filled_orbital": {"eV": -0.02, "percent_on_the_guest": 5}, "lowest_empty_orbital": {"eV": 0.41, "percent_on_the_guest": 16}}, "-1": {"no_atom_moved_in_this_functional": true, "nearest_atoms_Å": {"As": [2.49, 2.49, 2.53, 2.53]}, "guest_off_its_site_Å": 0.01, "largest_move_of_a_host_atom_Å": 0.09, "the_cell's_moment_μB": 1, "moment_on_the_guest_μB": 0.15, "highest_filled_orbital": {"eV": 0.11, "percent_on_the_guest": 8}, "lowest_empty_orbital": {"eV": 0.77, "percent_on_the_guest": 14}}, "-2": {"no_atom_moved_in_this_functional": true, "nearest_atoms_Å": {"As": [2.48, 2.48, 2.5, 2.51]}, "guest_off_its_site_Å": 0.02, "largest_move_of_a_host_atom_Å": 0.06, "the_cell's_moment_μB": 0, "highest_filled_orbital": {"eV": 0.36, "percent_on_the_guest": 13}, "lowest_empty_orbital": {"eV": 2.36, "percent_on_the_guest": 0}}}}, "DD-RSH-CAM": {"moments_and_shares": "Hirshfeld's and Voronoi's, in our DFT code", "nearest_atoms_of_the_replaced_atom_Å": {"As": [2.45, 2.45, 2.45, 2.45]}, "by_charge": {"+1": {"is_settled": false, "nearest_atoms_Å": {"As": [2.5, 2.52, 2.57, 2.57]}, "guest_off_its_site_Å": 0.02, "largest_move_of_a_host_atom_Å": 0.13, "the_cell's_moment_μB": 1, "moment_on_the_guest_μB": 0.17, "highest_filled_orbital": {"eV": -0.27, "percent_on_the_guest": 11}, "lowest_empty_orbital": {"eV": 0.4, "percent_on_the_guest": 14}}, "0": {"nearest_atoms_Å": {"As": [2.5, 2.52, 2.57, 2.57]}, "guest_off_its_site_Å": 0.02, "largest_move_of_a_host_atom_Å": 0.1, "the_cell's_moment_μB": 2, "moment_on_the_guest_μB": 0.26, "highest_filled_orbital": {"eV": 0.0, "percent_on_the_guest": 5}, "lowest_empty_orbital": {"eV": 0.48, "percent_on_the_guest": 14}}, "-1": {"no_atom_moved_in_this_functional": true, "nearest_atoms_Å": {"As": [2.49, 2.49, 2.53, 2.53]}, "guest_off_its_site_Å": 0.01, "largest_move_of_a_host_atom_Å": 0.09, "the_cell's_moment_μB": 1, "moment_on_the_guest_μB": 0.13, "highest_filled_orbital": {"eV": 0.12, "percent_on_the_guest": 7}, "lowest_empty_orbital": {"eV": 0.84, "percent_on_the_guest": 13}}, "-2": {"no_atom_moved_in_this_functional": true, "nearest_atoms_Å": {"As": [2.48, 2.48, 2.5, 2.51]}, "guest_off_its_site_Å": 0.02, "largest_move_of_a_host_atom_Å": 0.06, "the_cell's_moment_μB": 0, "highest_filled_orbital": {"eV": 0.38, "percent_on_the_guest": 12}, "lowest_empty_orbital": {"eV": 2.42, "percent_on_the_guest": 0}}}}}, "structure": {"host": {"relaxed_in": "r²SCAN", "relaxed_by": "our DFT code", "cell": {"a": 5.668}, "sites": [["Ga", "4a", 0, 0, 0], ["As", "4c", 0.25, 0.25, 0.25]], "starting_structure": "a measured one from the Crystallography Open Database"}, "defect_in_r²SCAN": {"supercell_vectors_Å": [[-8.502, 0.0, 8.502], [0.0, 8.502, 8.502], [-8.502, 8.502, 0.0]], "the_16_nearest_atoms_from_the_guest_by_charge_Å": {"0, not settled": [["As", -1.47, 1.39, -1.48], ["As", 1.48, 1.4, 1.48], ["As", -1.47, -1.48, 1.47], ["As", 1.47, -1.47, -1.48], ["Ga", 2.82, 2.81, 0.0], ["Ga", 0.0, 2.81, 2.82], ["Ga", -2.84, 2.8, -0.03], ["Ga", -0.04, 2.81, -2.84], ["Ga", 2.84, -2.84, -0.01], ["Ga", -2.85, -2.83, -0.02], ["Ga", -0.01, -2.84, 2.84], ["Ga", -0.01, -2.83, -2.85], ["Ga", -2.86, 0.01, 2.84], ["Ga", 2.84, 0.01, -2.86], ["Ga", 2.85, 0.0, 2.85], ["Ga", -2.86, 0.01, -2.86]], "-1": [["As", -1.44, 1.43, -1.44], ["As", 1.44, 1.44, 1.44], ["As", 1.43, -1.49, -1.45], ["As", -1.44, -1.49, 1.44], ["Ga", -2.81, 0.0, 2.81], ["Ga", 2.81, 0.0, -2.82], ["Ga", 2.82, 0.05, 2.82], ["Ga", -2.82, 0.05, -2.83], ["Ga", -2.82, 2.84, -0.05], ["Ga", 2.82, 2.84, 0.04], ["Ga", -0.05, 2.84, -2.82], ["Ga", 0.04, 2.84, 2.82], ["Ga", 2.83, -2.84, -0.02], ["Ga", -0.02, -2.84, 2.84], ["Ga", -2.84, -2.84, 0.01], ["Ga", 0.01, -2.84, -2.85]], "-2": [["As", -1.44, 1.41, -1.44], ["As", 1.44, 1.42, 1.44], ["As", -1.44, -1.46, 1.44], ["As", 1.44, -1.45, -1.44], ["Ga", -2.82, 2.79, -0.05], ["Ga", 0.05, 2.8, 2.82], ["Ga", -0.05, 2.79, -2.82], ["Ga", 2.83, 2.8, 0.04], ["Ga", 2.82, 0.02, 2.82], ["Ga", -2.82, 0.02, -2.82], ["Ga", -2.83, -0.08, 2.83], ["Ga", -0.05, -2.84, 2.82], ["Ga", 2.82, -2.84, -0.06], ["Ga", 2.83, -0.08, -2.83], ["Ga", 0.06, -2.84, -2.82], ["Ga", -2.82, -2.85, 0.05]]}}}, "notes": {"on all the methods": ["Charges from +2 to −4 were calculated, in a supercell of 54 atoms whose images lie 12.0 Å apart. There, at one mean-value k-point, away from Γ, VASP relaxed 37 defect structures with PBEsol, and then, with r²SCAN, the best at each charge that the defect held. A relaxation stops, often at its first step in the second functional, once it is predicted to gain under 4 meV more in the first or 8 meV in the second (16 after its first step), and that gain is counted. One that runs out of steps may have up to 50 meV left. The size correction (after Kumagai and Oba) uses a static permittivity of 13.6. Of the structures in PBEsol, 16 began from random distortions, at charges of +1, 0, −1 and −2. Where PBEsol left other forms near the best there, the lowest few were relaxed in r²SCAN too. That stage found no clearly lower state that is counted.", "Only the nearest neighbours are listed, so longer bonds may be left out.", "Every value leaves out spin–orbit coupling, which in r²SCAN narrows the host's gap by 0.11 eV (11%).", "The host was relaxed with its symmetry kept. On a coarser k-mesh that both codes took, VASP's gap with the supercell's PAW files differs from our DFT code's in HSE06 by −0.016 eV (−1.2%), and in DD-RSH-CAM by −0.075 eV (−4.7%). The conduction-band bottom is set by our DFT code's gap, so depths below it from VASP's cells would change by as much against VASP's own.", "DD-RSH-CAM's share of exact exchange comes from the electronic permittivity in r²SCAN, and wasn't made self-consistent. Fitted to the screening in the random-phase approximation on r²SCAN's bands, its inverse range is 1.20 Å⁻¹.", "The search can still miss a lower structure. In 91 settled defects of a random sample, twelve further random starting structures at each charge that they held lowered the least energy at some Fermi level by over 0.1 eV in 11, in r²SCAN's first supercell. The median of those falls was 0.4 eV (17% of the gap), and the largest 1.9 eV. Counting unstable charges too, 27 of 424 states fell by over 0.1 eV. This record's values include no such further random structures.", "To scale any error here, 0.1 eV is 7.4% of this crystal's gap in HSE06. The tests and other runs of ours that the methods' notes cite mostly used earlier builds of the programs."], "on r²SCAN": ["At a charge of 0, r²SCAN in our DFT code has a state with opposed moments and no net spin that lies 0.07 eV lower on the same structure. It has a carrier in a wide orbital, which that functional's narrow gap favours, so it may be false.", "Aligned by the mean electrostatic potential, HSE06's valence-band top lies 0.17 eV below r²SCAN's, and its conduction-band bottom 0.25 eV above r²SCAN's, whose gap is 0.93 eV with the supercell's settings. Unless it is said below, a deep level stays put while those edges move, so its depth changes by that edge's shift.", "With r²SCAN, VASP also relaxed the states that are stable or nearly so in a larger supercell, of 128 atoms whose images lie 16.0 Å apart, and corrected them likewise. That changed their energies by +0.10 eV at +1, +0.05 eV at 0, +0.06 eV at −1 and −0.08 eV at −2. In that cell they and the perfect crystal were last relaxed with four k-points in place of one, which by itself changed their energies by up to 0.01 eV, except that a state with a trapped or a widely spread carrier kept one, and takes that change from a state without it. The results include those changes, while the structures and the relaxation that follows a capture are the first cell's. Any other charge takes the change of the nearest one that was repeated. Counting from the valence-band top, the first cell alone gave (0/−1) at 0.35 eV; (−1/−2) at 0.77 eV. A still larger cell might move (−1/−2) by up to as much again, either way.", "At a charge of 0 and −1 the hole has a wide orbital made of the band's own states, so that hole's energy is counted from the valence-band top, and moves with it from r²SCAN to HSE06.", "At a charge of −2, it has 4 As at 2.48 to 2.51 Å, where Ga had 4 As at 2.45 Å. At a charge of −1, with one unpaired electron and 65% of the atoms' spin on three As and one Ag, it has 4 As at 2.49 to 2.53 Å, where Ga had 4 As at 2.45 Å. At a charge of 0, with two unpaired electrons and 55% of the atoms' spin on one Ag and three As, it has 4 As at 2.51 to 2.55 Å, where Ga had 4 As at 2.45 Å.", "The following capture's numbers are only for information, and aren't settled, since a carrier has a wide orbital, which so small a cell confines. At a charge of −1 the defect can capture an electron from the conduction-band bottom, which frees 0.73 eV. The atoms then move, by 1.6 amu^½ Å in mass-weighted distance, and give 0.15 eV to phonons, so the emission peaks at 0.58 eV. Of that relaxation, 0.04 eV is the correction for the cell's size, mostly for the ions' polarisation beyond it. The motion and its forces are only those within the cell. By the forces that set off that motion, the phonons' mean energy is 24 meV, and so the Huang–Rhys factor is 6.0. That makes the band 0.14 eV wide at half its height in the cold, and 0.21 eV at 300 K. The two states' parabolas cross 0.59 eV up, which is the classical barrier to capture without light. Any error in HSE06's gap passes into these energies.", "Where Ag has a partly filled d or f shell, its levels are less sure, since r²SCAN misplaces such a shell. The spin isn't settled, since in the first supercell, with no unpaired electrons the charge of 0 lies only about 0.01 eV higher than with two.", "These further numbers aren't settled. At a charge of −1 the search for a trapped hole found one that is bound by 1.01 eV, but only 22% of it lies on its leading atom. The distortion that traps the hole costs 0.13 eV, so that its light would peak at 0.22 eV.", "These numbers aren't settled, and are only for information. With the Fermi level at the valence-band top, the formation energy came out at 2.44 eV at a charge of +2.", "With the Fermi level at the valence-band top, the formation energy is 1.99 eV at a charge of +1. By these runs that charge is never stable, and in a larger cell the defect may not keep it.", "The chemical potentials rest on energies at 0 K in r²SCAN, by our DFT code, of the elements, the host and any competing phases, each relaxed within its symmetry and searched for lower magnetic states in small cells. Those phases were picked from lists of known and predicted crystals by earlier calculations and learned potentials' estimates, so one may have been missed. Unmeasured cells that seem to be only the host with a little of the guest weren't counted."], "on HSE06": ["Our DFT code then relaxed the perfect cell and six of the defect's structures in HSE06, on the same lattice. The perfect cell's atoms hardly moved. The valence-band top is the perfect cell's highest level, moved by HSE06's step from its k-point to the true top, and the gap of 1.4 eV is HSE06's by our DFT code.", "A carrier is widely spread in the hybrid. In so small a cell such a hole's exchange with itself and the size correction tend to make its level too deep, and it may really be shallow. The levels beside a charge of +1 aren't settled.", "A charge of +1 isn't counted, since its last carriers are probably the band's own, which only so small a cell holds near the defect.", "At each structure's end our DFT code searched for a lower electronic state, with the net spin free. The atoms were held in that search, so it can miss a state that is lower only once they have moved. For the states that count it found none more than 0.03 eV lower.", "With r²SCAN, VASP also relaxed the states that are stable or nearly so in a larger supercell, of 128 atoms whose images lie 16.0 Å apart, and corrected them likewise. That changed their energies by +0.10 eV at +1, +0.05 eV at 0, +0.06 eV at −1 and −0.08 eV at −2. In that cell they and the perfect crystal were last relaxed with four k-points in place of one, which by itself changed their energies by up to 0.01 eV, except that a state with a trapped or a widely spread carrier kept one, and takes that change from a state without it. HSE06 wasn't run in that cell, and its energies at those charges are given the same changes. A still larger cell might move a level by up to as much again, either way. Any other charge takes the change of the nearest one that was repeated.", "As the Fermi level rises through the gap, the defect's charge seems to go from +1 to 0, then −1, then −2. (+1/0) isn't settled, and came out 0.00 eV above the valence-band top and 1.36 eV below the conduction-band bottom. (0/−1) lies 0.31 eV above the valence-band top and 1.04 eV below the conduction-band bottom. (−1/−2) lies 0.72 eV above the valence-band top and 0.63 eV below the conduction-band bottom.", "Counting from the valence-band top, the study from r²SCAN's energies, in the same gap, has (0/−1) at 0.36 eV; (−1/−2) at 0.63 eV.", "At a charge of −2, it has 4 As at 2.48 to 2.51 Å, where Ga had 4 As at 2.45 Å. At a charge of −1, with one unpaired electron and 66% of the atoms' spin on three As and one Ag, it has 4 As at 2.49 to 2.53 Å, where Ga had 4 As at 2.45 Å. At a charge of 0, with two unpaired electrons and 57% of the atoms' spin on three As and one Ag, it has 4 As at 2.50 to 2.57 Å, where Ga had 4 As at 2.45 Å. At a charge of +1, with one unpaired electron and 57% of the atoms' spin on three As and one Ag, it has 4 As at 2.50 to 2.57 Å, where Ga had 4 As at 2.45 Å.", "The defect's own relaxation in HSE06 gained 0.01 eV at +2, 0.01 eV at +1, 0.00 eV at 0, 0.00 eV at −1 and 0.00 eV at −2. At a charge of +1 a carrier has a wide orbital, which in so small a cell gains up to 0.11 eV too much by exchange with itself, so it may be bound that much less.", "The following capture's numbers are only for information, and aren't settled, since a carrier has a wide orbital, which so small a cell confines. At a charge of −2 the defect can capture a hole from the valence-band top, which frees 0.72 eV. The atoms then move, by 1.6 amu^½ Å in mass-weighted distance, and give 0.11 eV to phonons, so the emission peaks at 0.61 eV. By the forces that set off that motion, the phonons' mean energy is 24 meV, and so the Huang–Rhys factor is 4.7. That makes the band 0.12 eV wide at half its height in the cold, and 0.19 eV at 300 K. The two states' parabolas cross 0.82 eV up, which is the classical barrier to capture without light. Any error in HSE06's gap passes into these energies.", "Where Ag has a partly filled d or f shell, its levels are less sure, since its starting structures and spins come from semilocal functionals, and a hybrid too can misplace such a shell.", "These further numbers aren't settled. Another state at a charge of 0 isn't counted, since a carrier has a wide orbital, which in so small a cell gains too much by exchange with itself. If it is counted, then by HSE06's own states, at +2, +1, 0, −1 and −2, (0/−1) lies 0.39 eV above the valence-band top. The energy of a hole in a wide orbital depends on the cell. At its one k-point, the perfect crystal's highest filled level lies 0.19 eV below the valence-band top, and the hole gains up to 0.11 eV by exchange with itself.", "The search can miss holes that are trapped on separate anions, and the hybrid was given a further start for them only where its notes say so, on one choice of atoms. So a state with several holes may lie lower than any here, by some tenths of an eV or more, which would move or add levels on the valence band's side."], "on DD-RSH-CAM": ["Our DFT code then relaxed the perfect cell and six of the defect's structures in DD-RSH-CAM, on the same lattice. The perfect cell's atoms hardly moved. The valence-band top is the perfect cell's highest level, moved by DD-RSH-CAM's step from its k-point to the true top, and the gap of 1.6 eV is DD-RSH-CAM's by our DFT code. DD-RSH-CAM's share of exact exchange falls from 100% at short range to 9% at long range, which is the inverse of the crystal's electronic permittivity, and is half way between at 0.4 Å.", "A carrier is widely spread in the hybrid. In so small a cell such a hole's exchange with itself and the size correction tend to make its level too deep, and it may really be shallow. The levels beside a charge of +1 aren't settled.", "A charge of +1 isn't counted, since its last carriers are probably the band's own, which only so small a cell holds near the defect.", "At each structure's end our DFT code searched for a lower electronic state, with the net spin free. The atoms were held in that search, so it can miss a state that is lower only once they have moved. For the states that count it found none more than 0.03 eV lower.", "With r²SCAN, VASP also relaxed the states that are stable or nearly so in a larger supercell, of 128 atoms whose images lie 16.0 Å apart, and corrected them likewise. That changed their energies by +0.10 eV at +1, +0.05 eV at 0, +0.06 eV at −1 and −0.08 eV at −2. In that cell they and the perfect crystal were last relaxed with four k-points in place of one, which by itself changed their energies by up to 0.01 eV, except that a state with a trapped or a widely spread carrier kept one, and takes that change from a state without it. DD-RSH-CAM wasn't run in that cell, and its energies at those charges are given the same changes. A still larger cell might move a level by up to as much again, either way. Any other charge takes the change of the nearest one that was repeated.", "As the Fermi level rises through the gap, the defect's charge seems to go from +1 to 0, then −1, then −2. (+1/0) isn't settled, and came out 0.07 eV above the valence-band top and 1.50 eV below the conduction-band bottom. (0/−1) lies 0.37 eV above the valence-band top and 1.20 eV below the conduction-band bottom. (−1/−2) lies 0.77 eV above the valence-band top and 0.80 eV below the conduction-band bottom.", "Counting from the valence-band top, the study from r²SCAN's energies, in HSE06's gap of 1.4 eV, has (0/−1) at 0.36 eV; (−1/−2) at 0.63 eV. That puts (0/−1) 0.99 eV and (−1/−2) 0.73 eV below HSE06's conduction-band bottom.", "At a charge of −2, it has 4 As at 2.48 to 2.51 Å, where Ga had 4 As at 2.45 Å. At a charge of −1, with one unpaired electron and 65% of the atoms' spin on three As and one Ag, it has 4 As at 2.49 to 2.53 Å, where Ga had 4 As at 2.45 Å. At a charge of 0, with two unpaired electrons and 56% of the atoms' spin on three As and one Ag, it has 4 As at 2.50 to 2.57 Å, where Ga had 4 As at 2.45 Å. At a charge of +1, with one unpaired electron and 57% of the atoms' spin on three As and one Ag, it has 4 As at 2.50 to 2.57 Å, where Ga had 4 As at 2.45 Å.", "The defect's own relaxation in DD-RSH-CAM gained 0.01 eV at +2, 0.01 eV at +1, 0.00 eV at 0, 0.00 eV at −1 and 0.00 eV at −2. At a charge of +1 a carrier has a wide orbital, which in so small a cell gains up to 0.15 eV too much by exchange with itself, so it may be bound that much less.", "The following capture's numbers are only for information, and aren't settled, since a carrier has a wide orbital, which so small a cell confines. At a charge of −1 the defect can capture an electron from the conduction-band bottom, which frees 0.80 eV. The atoms then move, by 1.6 amu^½ Å in mass-weighted distance, and give 0.14 eV to phonons, so the emission peaks at 0.66 eV. Of that relaxation, 0.03 eV is the correction for the cell's size, mostly for the ions' polarisation beyond it. The motion and its forces are only those within the cell. By the forces that set off that motion, the phonons' mean energy is 25 meV, and so the Huang–Rhys factor is 5.4. That makes the band 0.14 eV wide at half its height in the cold, and 0.20 eV at 300 K. The two states' parabolas cross 0.81 eV up, which is the classical barrier to capture without light. Any error in DD-RSH-CAM's gap passes into these energies.", "Where Ag has a partly filled d or f shell, its levels are less sure, since its starting structures and spins come from semilocal functionals, and a hybrid too can misplace such a shell.", "These further numbers aren't settled. Another state at a charge of 0 isn't counted, since a carrier has a wide orbital, which in so small a cell gains too much by exchange with itself. If it is counted, then by DD-RSH-CAM's own states, at +2, +1, 0, −1 and −2, (0/−1) lies 0.45 eV above the valence-band top. The energy of a hole in a wide orbital depends on the cell. At its one k-point, the perfect crystal's highest filled level lies 0.17 eV below the valence-band top, and the hole gains up to 0.15 eV by exchange with itself.", "The search can miss holes that are trapped on separate anions, and the hybrid was given a further start for them only where its notes say so, on one choice of atoms. So a state with several holes may lie lower than any here, by some tenths of an eV or more, which would move or add levels on the valence band's side."]}, "run_times": ["HSE06 single point, with a search for lower states, in our DFT code, 2 runs (54 atoms): 16 to 22 s each on one H100.", "HSE06 relaxation, with a search for lower states, in our DFT code, 4 runs (54 atoms): 10 to 45 s each on one H100.", "HSE06 band edges of the host in our DFT code (2 atoms): 6 s on 16 vCPUs (AMD EPYC).", "HSE06 relaxation, with a search for lower states, in our DFT code, 2 runs (54 atoms): 1,032 to 1,499 s each on 8 vCPUs (Intel Xeon).", "HSE06 relaxation, with a search for lower states, in our DFT code (54 atoms): 15 s on one H200.", "DD-RSH-CAM single point, with a search for lower states, in our DFT code (54 atoms): 23 s on one H100.", "DD-RSH-CAM relaxation, with a search for lower states, in our DFT code, 4 runs (54 atoms): 14 to 52 s each on one H100.", "DD-RSH-CAM band edges of the host in our DFT code (2 atoms): 8 s on 16 vCPUs (AMD EPYC).", "DD-RSH-CAM relaxation, with a search for lower states, in our DFT code, 2 runs (54 atoms): 866 to 1,936 s each on 8 vCPUs (Intel Xeon).", "DD-RSH-CAM relaxation, with a search for lower states, in our DFT code (54 atoms): 35 s on one H200.", "DD-RSH-CAM single point, with a search for lower states, in our DFT code (54 atoms): 14 s on one H200.", "HSE06 single point of a reference in our DFT code, 2 runs (1 to 4 atoms): 9 to 31 s each on 8 vCPUs (AMD EPYC).", "r²SCAN single point, with a search for lower states, in our DFT code, 4 runs (54 atoms): 36 to 250 s each on 8 vCPUs (AMD EPYC).", "r²SCAN single point of a reference in our DFT code, 2 runs (1 to 4 atoms): 3 to 5 s each on 8 vCPUs (AMD EPYC)."]}